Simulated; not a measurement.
{"formula": "CsRuV2O8", "space_group": "C2/m", "property": "Bader charges", "method": {"name": "r²SCAN, with Bader's analysis of the density", "program": "our DFT code", "known_error": "In our tests on over 100 crystals, our DFT code's and VASP's mean charges of an element differed by 0.01 e in the median, and by about 0.3 e at most, in perchlorates, where our DFT code's match a calculation with all the electrons."}, "notes": ["Sites are numbered by element in the order of the structure's list, and are given only where an element's atoms differ by 0.05 e or more.", "A Bader charge is not an oxidation state: in a salt it's usually smaller, and in an alloy it also counts how the atoms share the space.", "Our own script averages the atoms' charges, and gives any maximum of the density on a bond between two like atoms of a non-metal or metalloid to those atoms.", "The remaining notes are on the crystal's structure and ground state.", "r²SCAN can choose the wrong magnetic order, or give one to a crystal that really has none."], "caution": "The crystal's structure or ground state is in some doubt; see the notes after the results.", "values": {"mean_charges_e": {"Cs": 0.92, "Ru": 2.28, "V": 2.26, "O": -0.96}, "charges_of_unlike_sites_e": {"O1": -0.96, "O2": -0.9, "O3": -1.0}, "mean_basin_volumes_Å3": {"Cs": 36.4, "Ru": 9.6, "V": 7.9, "O": 16.8}}, "structure": {"cell": {"a": 8.908, "b": 5.578, "c": 8.486, "beta": 94.77}, "sites": [["Cs", "2a", 0, 0, 0], ["Ru", "2c", 0, 0, 0.5], ["V", "4i", 0.3704, 0, 0.6839], ["O", "4i", 0.214, 0, 0.5499], ["O", "4i", 0.3251, 0, 0.8645], ["O", "8j", 0.0213, 0.2416, 0.3415]], "relaxed_in": "r²SCAN", "starting_structure": "a calculated one from the Open Quantum Materials Database"}, "ground_state": {"method": "r²SCAN", "program": "our DFT code", "energy_above_hull_meV_per_atom": 9, "magnetic_order": "antiferromagnetic"}, "notes_on_the_results": {"notes": ["The basins leave out 7% of the cell, where the density is under 0.001 electrons per bohr³.", "The remaining notes are on the crystal's structure and ground state.", "In its magnetic order, a distortion shifts atoms by up to 0.02 Å, which is averaged out in the structure that is given.", "Without a U, the gap in r²SCAN of a compound with moments on an open d shell can be several times too narrow.", "The ground state leaves out spin–orbit coupling, which is strong on Ru, and can change or remove the moments, and with them the order and any gap."]}, "run_times": {"this_property": ["Our DFT code, r²SCAN single point with Bader charges (24 atoms, 112 k-points, spin-polarised): 52 s on 16 vCPUs (Intel Xeon)."]}}